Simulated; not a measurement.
{"material": "amorphous Ta₀.₉Be₀.₁O₂.₃₅ on monolayer MoS₂", "family": "amorphous insulators on monolayer channels", "design": {"channel": "MoS2", "host": "Ta", "guest": "Be", "share": 0.1, "nitrogen": 0}, "what": "one cell of amorphous Ta₀.₉Be₀.₁O₂.₃₅", "formula": "Be3Ta26O68", "method": "Quenched from the melt with the learned potential PET-MAD, which also gave the vibrations, and relaxed with its cell in r²SCAN (our DFT code). The gap with vibrations is from one snapshot, so its difference from the gap at rest is noisy. A gap is at Γ. It passes over one filled level for every 20 anions, and up to as many empty ones that are spread over fewer than ten atoms. The optical permittivity is from r²SCAN in VASP.", "check_against_measurements": {"summary": "This method failed its check, against 20 barriers for holes by photoemission on MoS₂ and WS₂ of one or more layers. A change of insulator was 1.31 eV off (root mean square), where 0.5 was allowed and predicting no change gives 1.28. The values were 1.0 eV off, and the worst, one each of TiO₂ and ZnO, 2.5 eV. Three changes of channel on silica were 0.95 eV off, against 0.57. Six conduction edges by internal photoemission were from 0.4 eV too low to 1.4 eV too high. These figures are from before hydrogen was tethered to the anions in the melt. The channel's gap, which the barrier for electrons subtracts, is unchecked, as are the density, the permittivity and the bonds.", "properties": {}}, "caveats": ["By our own rule, a cell is partly crystallised if its cations' strongest Bragg peak is over half a perfect crystal's. Glassy ones have 0.15 to 0.4 of it, and some lie between.", "The hybrid's gaps of these glasses can miss those of real films by about 2 eV either way. Silica's is 9.9 eV against a measured 8.9 (Afanas'ev and Stesmans, 2000)."], "quench_ps": 13.8, "partly_crystallised": false, "density_g_cm3": 6.695, "optical_permittivity_zz": 3.78, "gap_ev": {"r2scan": 3.952, "hse06": 5.023, "dielectric_dependent_pbe0": 5.929, "dielectric_dependent_pbe0_with_vibrations": 5.83}, "cations": {"Be": {"anions_around": 3.333, "median_bond_angstrom": 1.535}, "Ta": {"anions_around": 5.423, "median_bond_angstrom": 1.942}}, "largest_force_left_ev_angstrom": 0.036, "structure_from_learned_potential": {"lattice_angstrom": [[11.347, 0.0, 0.0], [0.0, 11.347, 0.0], [0.0, 0.0, 11.347]], "sites_fractional": [["Be", 0.6109, 0.5709, 0.0503], ["O", 0.8201, 0.5188, 0.5349], ["O", 0.5578, 0.6059, 0.1693], ["O", 0.448, 0.7862, 0.054], ["Ta", 0.2538, 0.4617, 0.8202], ["Ta", 0.0538, 0.735, 0.2072], ["Ta", 0.2257, 0.5531, 0.3965], ["Ta", 0.084, 0.2112, 0.2997], ["O", 0.7337, 0.7947, 0.0203], ["O", 0.6414, 0.0753, 0.6041], ["O", 0.6696, 0.5789, 0.7074], ["Ta", 0.796, 0.819, 0.3162], ["O", 0.4058, 0.2856, 0.2396], ["O", 0.8685, 0.7266, 0.1889], ["O", 0.0281, 0.0648, 0.4009], ["Ta", 0.5828, 0.8308, 0.9651], ["Ta", 0.3061, 0.2996, 0.0971], ["O", 0.4116, 0.9938, 0.242], ["Ta", 0.5322, 0.6187, 0.3284], ["O", 0.8227, 0.9057, 0.4639], ["O", 0.1182, 0.8432, 0.7773], ["O", 0.5076, 0.1341, 0.396], ["O", 0.091, 0.5984, 0.3102], ["O", 0.2858, 0.927, 0.4295], ["O", 0.8223, 0.4478, 0.2985], ["Ta", 0.1331, 0.0276, 0.0838], ["O", 0.0223, 0.6468, 0.0649], ["O", 0.0512, 0.8914, 0.1363], ["Ta", 0.9867, 0.9334, 0.4833], ["Ta", 0.5326, 0.3046, 0.3528], ["Be", 0.5622, 0.0539, 0.4955], ["O", 0.4218, 0.3353, 0.4804], ["O", 0.5726, 0.3626, 0.7857], ["O", 0.5907, 0.6542, 0.9311], ["Ta", 0.332, 0.0719, 0.3744], ["Ta", 0.5577, 0.5284, 0.8211], ["O", 0.3178, 0.3537, 0.7148], ["Ta", 0.5875, 0.2844, 0.9342], ["O", 0.7412, 0.2888, 0.9955], ["O", 0.9766, 0.9892, 0.6415], ["Ta", 0.1955, 0.7486, 0.6612], ["O", 0.9706, 0.2997, 0.3783], ["O", 0.2588, 0.6736, 0.5038], ["O", 0.6795, 0.7118, 0.3527], ["O", 0.5714, 0.8828, 0.8027], ["O", 0.2286, 0.1755, 0.0333], ["Ta", 0.4125, 0.8074, 0.491], ["O", 0.5958, 0.9742, 0.0388], ["O", 0.0116, 0.1392, 0.1604], ["O", 0.3629, 0.5451, 0.3134], ["O", 0.5672, 0.4532, 0.9815], ["O", 0.1851, 0.6009, 0.7419], ["Ta", 0.9524, 0.8774, 0.7702], ["O", 0.2036, 0.075, 0.2463], ["Ta", 0.7748, 0.3978, 0.1505], ["Ta", 0.3574, 0.8534, 0.1734], ["O", 0.2681, 0.9357, 0.0539], ["O", 0.22, 0.2096, 0.4067], ["O", 0.2941, 0.4266, 0.9827], ["O", 0.3423, 0.819, 0.6526], ["O", 0.9196, 0.229, 0.8443], ["O", 0.6937, 0.2836, 0.4354], ["O", 0.2221, 0.7611, 0.2093], ["O", 0.577, 0.4685, 0.3751], ["O", 0.7329, 0.9374, 0.2305], ["Ta", 0.8301, 0.3688, 0.4547], ["O", 0.8927, 0.7477, 0.6829], ["Ta", 0.2841, 0.2771, 0.5621], ["Be", 0.7096, 0.9951, 0.1099], ["O", 0.809, 0.976, 0.793], ["Ta", 0.6577, 0.018, 0.7524], ["O", 0.4295, 0.7709, 0.3148], ["Ta", 0.8655, 0.6835, 0.0091], ["O", 0.0889, 0.8102, 0.5494], ["O", 0.8404, 0.6021, 0.8655], ["O", 0.4045, 0.5609, 0.7916], ["Ta", 0.9969, 0.3081, 0.7208], ["O", 0.4536, 0.2444, 0.0162], ["O", 0.1727, 0.3236, 0.2066], ["O", 0.1126, 0.3822, 0.831], ["O", 0.7563, 0.5459, 0.0728], ["O", 0.5211, 0.9246, 0.4942], ["O", 0.4996, 0.6711, 0.5005], ["O", 0.8845, 0.2916, 0.5961], ["O", 0.0295, 0.0635, 0.955], ["O", 0.8019, 0.0742, 0.0517], ["Ta", 0.8366, 0.5874, 0.6922], ["O", 0.1243, 0.2437, 0.6387], ["O", 0.6107, 0.1388, 0.8471], ["Ta", 0.9109, 0.1809, 0.0104], ["O", 0.6413, 0.3174, 0.2063], ["O", 0.345, 0.124, 0.5526], ["O", 0.1998, 0.4235, 0.4903], ["O", 0.9788, 0.8149, 0.3462], ["O", 0.932, 0.8129, 0.9213], ["O", 0.9191, 0.3254, 0.107], ["O", 0.9521, 0.4739, 0.7137]]}, "structure_after_r2scan": {"lattice_angstrom": [[11.575, -0.133, 0.102], [-0.133, 11.454, 0.238], [0.102, 0.238, 10.895]], "sites_fractional": [["Be", 0.6107, 0.5728, 0.0428], ["O", 0.8071, 0.4996, 0.5254], ["O", 0.5584, 0.6083, 0.1652], ["O", 0.4427, 0.794, 0.0503], ["Ta", 0.2553, 0.4679, 0.8254], ["Ta", 0.0508, 0.7358, 0.2099], ["Ta", 0.2247, 0.5609, 0.4044], ["Ta", 0.0765, 0.2003, 0.3088], ["O", 0.7335, 0.7825, 0.0112], ["O", 0.6606, 0.0695, 0.5959], ["O", 0.6755, 0.5913, 0.6971], ["Ta", 0.7918, 0.8063, 0.3218], ["O", 0.3942, 0.2554, 0.2497], ["O", 0.8709, 0.7272, 0.1864], ["O", 0.0193, 0.0485, 0.3996], ["Ta", 0.5857, 0.825, 0.9619], ["Ta", 0.3013, 0.2925, 0.1], ["O", 0.4086, 0.0023, 0.2329], ["Ta", 0.5276, 0.6143, 0.3313], ["O", 0.8142, 0.8997, 0.4645], ["O", 0.1282, 0.8672, 0.7893], ["O", 0.5064, 0.1247, 0.4057], ["O", 0.0924, 0.598, 0.312], ["O", 0.3048, 0.9302, 0.4326], ["O", 0.8091, 0.4336, 0.293], ["Ta", 0.1415, 0.0295, 0.0856], ["O", 0.0228, 0.6549, 0.0607], ["O", 0.0513, 0.8951, 0.1344], ["Ta", 0.9757, 0.9165, 0.4944], ["Ta", 0.5295, 0.2981, 0.3573], ["Be", 0.5744, 0.0404, 0.495], ["O", 0.4156, 0.3295, 0.4809], ["O", 0.572, 0.3661, 0.7741], ["O", 0.5793, 0.6537, 0.9224], ["Ta", 0.3356, 0.0808, 0.3761], ["Ta", 0.5607, 0.5311, 0.8055], ["O", 0.3103, 0.3511, 0.7231], ["Ta", 0.5849, 0.2836, 0.928], ["O", 0.7387, 0.2801, 0.9955], ["O", 0.9771, 0.9872, 0.6501], ["Ta", 0.1963, 0.7636, 0.6771], ["O", 0.9622, 0.288, 0.3781], ["O", 0.2565, 0.677, 0.5147], ["O", 0.678, 0.6953, 0.3607], ["O", 0.5865, 0.8844, 0.795], ["O", 0.2237, 0.1807, 0.0184], ["Ta", 0.4186, 0.8047, 0.4986], ["O", 0.606, 0.9687, 0.0302], ["O", 0.0151, 0.1445, 0.151], ["O", 0.3593, 0.5514, 0.3156], ["O", 0.5825, 0.4512, 0.9759], ["O", 0.1896, 0.6154, 0.7655], ["Ta", 0.9852, 0.9482, 0.8204], ["O", 0.2007, 0.0721, 0.2446], ["Ta", 0.7597, 0.3972, 0.1402], ["Ta", 0.3573, 0.8589, 0.1766], ["O", 0.268, 0.9433, 0.0471], ["O", 0.2098, 0.2007, 0.4145], ["O", 0.2955, 0.4313, 0.9927], ["O", 0.3466, 0.8212, 0.6636], ["O", 0.9245, 0.2415, 0.8513], ["O", 0.6799, 0.2745, 0.4419], ["O", 0.2181, 0.7729, 0.2191], ["O", 0.5678, 0.4624, 0.3735], ["O", 0.7223, 0.9193, 0.2323], ["Ta", 0.8204, 0.3544, 0.4579], ["O", 0.8991, 0.7308, 0.6168], ["Ta", 0.2787, 0.2743, 0.5709], ["Be", 0.7092, 0.9891, 0.1119], ["O", 0.8204, 0.0042, 0.8114], ["Ta", 0.6726, 0.0248, 0.7562], ["O", 0.4366, 0.7741, 0.3136], ["Ta", 0.8681, 0.6828, 1.0], ["O", 0.1059, 0.8279, 0.5519], ["O", 0.8569, 0.6021, 0.8526], ["O", 0.4082, 0.5531, 0.7744], ["Ta", 0.0006, 0.3248, 0.7186], ["O", 0.4482, 0.249, 0.0092], ["O", 0.1695, 0.3145, 0.2072], ["O", 0.112, 0.3925, 0.8362], ["O", 0.7561, 0.5506, 0.0667], ["O", 0.5358, 0.9115, 0.5013], ["O", 0.4917, 0.6629, 0.5074], ["O", 0.8779, 0.2853, 0.6074], ["O", 0.0318, 0.0581, 0.9387], ["O", 0.8059, 0.0727, 0.0664], ["Ta", 0.8452, 0.5915, 0.672], ["O", 0.1181, 0.245, 0.6445], ["O", 0.6076, 0.1431, 0.8413], ["Ta", 0.9031, 0.1913, 0.0193], ["O", 0.623, 0.317, 0.2002], ["O", 0.3368, 0.1241, 0.5631], ["O", 0.2023, 0.423, 0.4941], ["O", 0.9718, 0.8012, 0.3555], ["O", 0.9287, 0.8163, 0.9042], ["O", 0.9073, 0.3302, 0.1104], ["O", 0.9727, 0.4853, 0.6793]]}, "run_times": ["r²SCAN and HSE06 on the channel in our DFT code, 2 runs (3 to 12 atoms): 8 to 30 s each on 16 vCPUs (AMD EPYC, Intel Xeon).", "melt, quench and vibrations of the glass with PET-MAD, 6 runs (97 atoms): 1,395 to 1,918 s each on 4 vCPUs (AMD EPYC).", "r²SCAN relaxation of the glass in our DFT code, 6 runs (97 atoms): 263 to 558 s each on 16 vCPUs (AMD EPYC, Intel Xeon).", "levels of the glass in our DFT code, once with HSE06 and twice with dielectric-dependent PBE0, 6 runs (97 atoms): 185 to 330 s each on 16 vCPUs (AMD EPYC).", "melt and quench of the film with PET-MAD, 16 runs (123 atoms): 1,360 to 2,225 s each on 4 vCPUs (AMD EPYC).", "relaxation of the sheet on the film with PET-MAD and D3, 16 runs (159 atoms): 484 to 1,127 s each on 4 vCPUs (AMD EPYC).", "r²SCAN+rVV10 relaxation of the stack in our DFT code, 16 runs (159 atoms): 62 to 156 s each on 16 vCPUs (AMD EPYC, Intel Xeon)."]}